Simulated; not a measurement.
{"formula": "Y2Pd5Si2", "space_group": "P4/mmm", "property": "relaxed structure and formation energy", "method": {"name": "r²SCAN", "program": "dft", "known_error": "On alloys and other crystals with few anions or none in our tests, it missed measured formation enthalpies by 0.05 eV per atom and volumes by 1.5% on average. Its competing phases and elements may have used any of our builds. Put on one zero, their energies agreed within 0.13 meV per atom in nine of ten, but about one magnetic run in fifty ended in another state."}, "notes": ["A learned potential took the relaxation's first steps, and DFT finished it. No distortion of lower symmetry was looked for, except any that an order of spins or orbitals brings, so the crystal may be unstable against one.", "The hull is built from a list of measured and predicted phases of these elements, in the same method. Most of those were relaxed by a learned potential and then loosely by DFT, which in a few left the potential's cell as it was.", "In our tests the cohesive energies of 22 transition metals missed by 0.4 eV per atom on average, and a compound carries its elements' errors in proportion.", "The states at the Fermi level are averaged over about 0.1 eV.", "A label such as Y1 counts that element's sites, in the structure's order.", "The formation energy is relative to hcp Y (ferromagnetic in r²SCAN, unlike the real metal; the moments lower that metal by about 40 meV per Y atom), fcc Pd (ferromagnetic in r²SCAN, unlike the real metal; the moments lower that metal by about 10 meV per Pd atom) and diamond Si.", "Our list of phases has no other structure of this formula, so none was compared."], "values": {"formation_energy_eV_per_atom": -0.974, "energy_above_hull_meV_per_atom": 0, "cohesive_energy_eV_per_atom": 5.2, "band_gap_eV": 0.0, "states_at_fermi_level_per_eV_per_atom": 0.29, "unenhanced_sommerfeld_coefficient_mJ_per_K2_per_mol_of_atoms": 0.69, "density_g_per_cm3": 8.29, "volume_Å3_per_atom": 17.06, "magnetic_order": "none", "dimensions_of_bonding": 3, "is_polar": false, "nearest_neighbours_Å": {"Si–Si": 2.34, "Pd–Si": 2.41, "Y–Pd": 2.93, "Y–Si": 3.15}, "neighbours": {"Y1": "12 Pd at 2.93 Å [cuboctahedron]", "Y2": "8 Si at 3.15 Å and 8 Pd at 3.18 Å", "Pd1": "4 Y at 2.93 Å and 8 Pd at 2.93 Å", "Pd2": "2 Si at 2.41 Å (118° apart), 6 Pd at 2.93 Å and 4 Y (2 at 2.93 and 2 at 3.18 Å)", "Si": "1 Si at 2.34 Å, 4 Pd at 2.41 Å and 4 Y at 3.15 Å"}, "lowest_mixture_of_other_formulas": [{"formula": "YPd2Si", "space_group": "Pnma", "share_of_atoms": 0.716, "formation_energy_eV_per_atom": -1.005, "structure_is_from": "the Materials Project"}, {"formula": "Y3Pd20Si6", "space_group": "Fm-3m", "share_of_atoms": 0.179, "formation_energy_eV_per_atom": -0.834, "structure_is_by_analogy": true}, {"formula": "Y4Pd12Si", "space_group": "Im-3m", "share_of_atoms": 0.105, "formation_energy_eV_per_atom": -0.943, "structure_is_by_analogy": true}], "energy_above_that_mixture_meV_per_atom": -6}, "structure": {"cell": {"a": 4.137, "c": 8.971}, "sites": [["Y", "1a", 0, 0, 0], ["Y", "1b", 0, 0, 0.5], ["Pd", "1c", 0.5, 0.5, 0], ["Pd", "4i", 0, 0.5, 0.2311], ["Si", "2h", 0.5, 0.5, 0.3697]], "relaxed_in": "r²SCAN", "before_relaxation": {"source": "a calculated one from the Alexandria database", "space_group": "P4/mmm", "cell": {"a": 4.172, "c": 9.017}, "sites": [["Y", "1a", 0, 0, 0], ["Y", "1b", 0, 0, 0.5], ["Pd", "1c", 0.5, 0.5, 0], ["Pd", "4i", 0, 0.5, 0.2323], ["Si", "2h", 0.5, 0.5, 0.3693]]}}, "notes_on_the_results": {"notes": ["The relaxed crystal is itself among the listed phases, one from Alexandria.", "No lower state came from starting with parallel spins.", "Its electrons could fill whole bands, but these overlap the next by at least 1.09 eV."]}, "run_times": {"relaxation_and_ground_state": ["The learned potential PET-MAD, first guess at the structure, which DFT may not use (9 atoms): 10 s on 4 vCPUs (Intel Xeon).", "r²SCAN single point, 5 runs (9 atoms): from 6 s (196 k-points, light settings) to 14 s (576 k-points) on 4 vCPUs (AMD EPYC), summing to 51 s.", "r²SCAN relaxation (9 atoms, 294 k-points, 5 steps): 16 s on 4 vCPUs (AMD EPYC).", "r²SCAN single point with band energies (9 atoms, 294 k-points, bands at 148 k-points): 7 s on 16 vCPUs (AMD EPYC).", "Together these used 7.0 vCPU-minutes."]}}